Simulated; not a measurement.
{"formula": "C26H32F2S2", "space_group": "P-1", "property": "spin–orbit splittings at the band edges", "method": {"name": "r²SCAN with spin–orbit coupling", "program": "dft", "known_error": "In our tests on 11 semiconductors with no atom heavier than tellurium, r²SCAN's split-off energies were typically 5% under the measured ones (in Carrier and Wei, arXiv:cond-mat/0403409), while its gaps are usually too narrow, and its spin splittings have had only one test against measurement (Sakano et al., arXiv:1205.3005)."}, "notes": ["The bands, and so the gap, were made self-consistent with spin–orbit coupling, with no atom moved.", "The crystal has an inversion, which with time reversal keeps every level twofold, so no band's spins are split.", "Coordinates of k are in the reciprocal axes of the conventional cell.", "The remaining notes are on the crystal's structure and ground state.", "In a crystal of molecules, the gap in r²SCAN+rVV10 was typically 35 to 45% narrower than by G₀W₀ in our tests."], "values": {"r²SCAN_gap_without_the_coupling_eV": 2.41, "r²SCAN_gap_with_the_coupling_eV": 2.41, "valence_top_at": "near k = (0.42, −0.17, 0.33)", "conduction_bottom_at": "zone-boundary point k = (0.5, 0, 0)", "valence_spin_splitting_meV": 0, "valence_spin_splitting_coefficient_α_eV_Å": 0, "conduction_spin_splitting_meV": 0, "conduction_spin_splitting_coefficient_α_eV_Å": 0}, "structure": {"cell": {"a": 4.644, "b": 8.149, "c": 15.025, "alpha": 79.32, "beta": 83.35, "gamma": 77.2}, "sites": [["C", "2i", 0.002, 0.3398, 0.4824], ["C", "2i", 0.0196, 0.2963, 0.2089], ["C", "2i", 0.0576, 0.7609, 0.0387], ["C", "2i", 0.0365, 0.1974, 0.7952], ["C", "2i", 0.0834, 0.2532, 0.0453], ["C", "2i", 0.1357, 0.7139, 0.8732], ["C", "2i", 0.1709, 0.2073, 0.8818], ["C", "2i", 0.1875, 0.4385, 0.4325], ["C", "2i", 0.1953, 0.6024, 0.4467], ["C", "2i", 0.2635, 0.1881, 0.7159], ["C", "2i", 0.3855, 0.7083, 0.3925], ["C", "2i", 0.3663, 0.05, 0.6726], ["C", "2i", 0.4053, 0.3252, 0.6782], ["H", "2i", 0.0137, 0.2146, 0.4657], ["H", "2i", 0.072, 0.9117, 0.1942], ["H", "2i", 0.1377, 0.6887, 0.2204], ["H", "2i", 0.1367, 0.4021, 0.1946], ["H", "2i", 0.1345, 0.6855, 0.7314], ["H", "2i", 0.183, 0.8635, 0.0227], ["H", "2i", 0.1842, 0.1795, 0.2275], ["H", "2i", 0.2203, 0.6431, 0.0588], ["H", "2i", 0.21, 0.3553, 0.0283], ["H", "2i", 0.2468, 0.1354, 0.0647], ["H", "2i", 0.2634, 0.8152, 0.8563], ["H", "2i", 0.2977, 0.5952, 0.8915], ["H", "2i", 0.2967, 0.3096, 0.8673], ["H", "2i", 0.297, 0.9293, 0.6854], ["H", "2i", 0.3331, 0.0891, 0.9011], ["H", "2i", 0.3524, 0.4455, 0.7026], ["S", "2i", 0.3662, 0.9133, 0.4126], ["F", "2i", 0.3719, 0.3697, 0.3662]], "relaxed_in": "r²SCAN+rVV10", "starting_structure": "a measured one from the Crystallography Open Database"}, "ground_state": {"method": "r²SCAN+rVV10", "program": "dft", "energy_above_hull_meV_per_atom": 114, "magnetic_order": "none"}, "notes_on_the_results": {"notes": ["Without the coupling, neither edge is a threefold level that lies clear of the other bands, so no split-off energy is given.", "The remaining notes are on the crystal's structure and ground state.", "Its volume ends 5% smaller than in the measured structure from which it began. The calculation leaves out thermal and zero-point expansion."]}, "run_times": {"this_property": ["r²SCAN single point, 2 runs (62 atoms): 8 s (24 k-points) and 22 s (80 k-points) on 16 vCPUs.", "r²SCAN single point with band energies, 2 runs (62 atoms, 24 k-points): 14 s (bands at 45 k-points) and 20 s (bands at 76 k-points) on 16 vCPUs (AMD EPYC).", "r²SCAN+SOC single point with band energies (62 atoms, 24 k-points, with a search for the band edges over many further k-points): 20 s on 16 vCPUs (AMD EPYC).", "Together these used 22 vCPU-minutes."]}}